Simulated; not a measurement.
{"material": "amorphous SiO₂/largely crystalline HfO₂ with an oxide layer of 75% Ga and 25% Pr", "family": "dipole layers between amorphous silica and largely crystalline hafnia", "design": {"dopant": "Ga", "codopant": "Pr", "share": 25}, "added_cations_1e14_per_cm2": {"Ga": 5.44, "Pr": 1.81}, "method": "Learned potentials made this structure. NEP89 quenched the two films, and PET-MAD relaxed them, and then, with every mass set to 25 u, melted the middle of the stack at 5000 K, held it at 3200 K for 4.5 ps, cooled it to 1400 K in 9 ps and then to 100 K, and relaxed it. r²SCAN in our DFT code at 500 eV (PAW, Γ point, dipole correction) then relaxed it for up to 12 steps, towards 0.12 eV/Å. Atoms tagged 0 stayed where the potentials put them, and those tagged 2 moved as one body. The undoped stacks' and crystalline oxides' values were calculated beforehand in our DFT code, with the same PAW files. A threshold shift is the vacuum step of a blank, which is the same stack with a layer of HfO₂, less this stack's. The learned potential is poor for open 4f shells, so it melted La in place of Pr, and only the DFT relaxation tells the two apart. There Pr is trivalent, with its 4f electrons held in the core, so their levels are left out of the gap.", "check_against_measurements": "This method missed its check: for six elements, differences between mean shifts were 0.32 V off, where 0.25 was allowed and predicting no change gives 0.44. That supports a large change's direction, and not its size. The other quantities are unchecked. No measured shift was compared for Ga. No measured shift was compared for Pr.", "limits": "There is no silicon channel, gate metal or fixed charge, and the layer was put at the interface by hand. The potentials have no explicit long-range electrostatics. PET-MAD's energies favour large dipoles more than r²SCAN's do, so it probably exaggerates differences between layers. The slab's free faces can set its gap. The melt's height is fixed by an assumed volume for each oxide, which the added thickness mostly repeats.", "note": "This is one small glass. Its step scatters from glass to glass by 0.6 to 1.2 V, depending on the layer, so only the mean of many is a prediction. A state's shares are as our DFT code divides it among the atoms, and another division would give other shares.", "caution": "Some of these results are doubtful; see the notes after them.", "zero_of_the_shifts": "The blank only adds HfO₂ to HfO₂, which should shift nothing, yet its vacuum step lies 0.26 ± 0.05 V from that of the stack with no layer, for an unknown cause. So the zero of these shifts is unsure by about that much, and those from the blank were mostly more negative than the measured ones. This layer's mean shift is negative from the blank and positive from the stack with no layer, so the calculation doesn't show which way it moves a threshold.", "threshold_shift_of_all_cells_V": {"mean": -0.034, "standard_error": 0.068, "cells": 127, "mean_from_the_stack_with_no_layer": 0.227}, "r2SCAN": {"vacuum_step_hafnia_less_silica_eV": -1.27, "slab_gap_eV": 4.216, "highest_filled_state_shares": {"O": 0.94, "Si": 0.0, "Hf": 0.06, "Ga": 0.0, "Pr": 0.0}, "lowest_empty_state_shares": {"O": 0.57, "Si": 0.03, "Hf": 0.23, "Ga": 0.16, "Pr": 0.02}, "threshold_shift_V": -0.02, "largest_force_left_eV_per_angstrom": 0.105, "dopants": {"Ga": {"effective_coordination_number": 4.19, "oxygen_bond_angstrom": 1.886, "share_of_its_oxygens_on_Si": 0.35, "share_of_its_oxygens_on_Hf": 0.65}, "Pr": {"effective_coordination_number": 5.58, "oxygen_bond_angstrom": 2.461, "share_of_its_oxygens_on_Si": 0.18, "share_of_its_oxygens_on_Hf": 0.91}}, "Si_O_Si_bridges": 43, "oxygens_on_one_Si": 10, "O_O_bonds": 0}, "structure_from_the_learned_potentials": {"cell_angstrom": [10.5, 10.5, 29.0], "elements": "O Si O Si O O O Si Si Si Si O O O O O O O Si O O O O O O O O Si Si O O O Si Si Si Si O O O O O Si O Si Si O O Si O O O Si Si Si O O Si O O O O O O O O O O Si Si O O Si O O O Hf Hf O O O O Hf Hf O O Hf O O O Hf Hf O Hf O O O O O O Hf Hf Hf O Hf Hf O O O O O O O O O Hf Hf Hf O O O O Hf Hf O O O Hf O O Hf O Hf Hf O Hf O O O O Hf O O O O Ga O O Ga Pr O O O Ga O O O O Ga Pr O O O Ga Ga", "tags": "00011100100010000111001100100010110000110000111000011111110011111011111012211122112222122111112111222211121111111112222122222211112121212212222211111111111111111111", "positions_angstrom": [[5.39, 8.342, 6.01], [2.246, 3.444, 6.093], [2.34, 6.485, 8.077], [3.559, 8.95, 11.051], [9.147, 5.266, 10.825], [6.595, 9.215, 12.983], [1.194, 2.421, 5.376], [0.856, 8.887, 6.592], [7.802, 4.621, 10.26], [4.861, 2.137, 6.708], [2.404, 6.354, 6.448], [0.125, 1.775, 7.701], [9.76, 9.252, 10.441], [1.341, 10.381, 6.154], [5.27, 7.155, 8.325], [6.27, 3.005, 6.72], [5.158, 4.375, 8.568], [3.217, 3.906, 10.15], [2.025, 1.106, 11.165], [8.085, 5.467, 13.539], [3.773, 2.955, 5.801], [7.704, 4.504, 8.604], [0.53, 8.576, 12.776], [5.65, 6.42, 13.52], [3.962, 6.274, 6.08], [1.108, 8.76, 8.189], [2.526, 8.051, 10.231], [6.443, 4.4, 7.573], [5.823, 9.786, 6.623], [7.312, 9.922, 6.034], [7.435, 10.455, 10.621], [1.628, 7.661, 5.853], [6.683, 5.371, 12.793], [6.413, 2.673, 11.789], [0.986, 2.712, 8.681], [5.941, 8.342, 9.181], [6.418, 5.698, 6.58], [5.719, 9.681, 8.252], [3.215, 0.03, 10.933], [0.719, 0.477, 11.81], [4.353, 1.982, 8.259], [0.433, 1.247, 6.197], [5.031, 0.62, 6.15], [8.786, 10.09, 6.587], [10.269, 9.679, 11.949], [5.08, 8.591, 10.536], [3.555, 8.558, 12.614], [1.553, 7.498, 9.091], [9.752, 8.802, 6.324], [9.444, 0.815, 5.735], [1.853, 4.984, 5.758], [2.611, 3.922, 11.675], [0.173, 5.133, 10.38], [4.72, 9.414, 16.196], [7.789, 8.862, 17.866], [3.512, 4.602, 12.802], [7.409, 10.379, 12.251], [5.247, 2.5, 10.689], [0.121, 3.906, 9.328], [8.699, 10.322, 8.202], [7.54, 8.196, 9.399], [6.696, 5.504, 11.138], [6.106, 3.8, 12.955], [0.428, 6.591, 9.757], [1.658, 1.714, 9.728], [2.088, 3.343, 7.692], [1.203, 4.732, 11.556], [8.411, 9.579, 9.617], [4.457, 3.166, 9.403], [7.704, 3.117, 10.921], [6.702, 1.332, 12.732], [5.295, 6.881, 6.723], [6.895, 2.877, 16.016], [7.795, 0.435, 23.62], [7.467, 9.185, 21.807], [4.79, 9.484, 19.517], [0.75, 4.656, 16.002], [1.019, 7.176, 19.854], [10.236, 0.44, 23.569], [4.938, 9.192, 21.611], [0.99, 5.357, 17.872], [8.073, 9.241, 15.939], [1.105, 3.935, 22.096], [2.544, 3.934, 23.622], [4.985, 7.44, 23.569], [8.941, 5.685, 23.196], [9.895, 3.267, 15.667], [7.795, 3.935, 23.624], [2.218, 2.185, 21.808], [10.13, 2.102, 19.437], [6.835, 6.877, 18.166], [3.467, 4.467, 18.944], [8.209, 3.722, 17.172], [6.559, 0.055, 19.96], [2.545, 0.434, 23.622], [9.061, 3.935, 19.154], [2.006, 7.733, 17.131], [1.24, 0.916, 19.991], [7.467, 2.186, 21.808], [3.69, 5.684, 23.197], [3.69, 9.184, 23.196], [6.355, 3.937, 22.097], [1.23, 0.864, 15.093], [9.984, 1.24, 15.968], [10.169, 5.634, 19.453], [2.217, 9.185, 21.807], [3.324, 8.129, 19.493], [4.499, 2.007, 14.701], [9.092, 1.906, 17.679], [1.054, 3.666, 19.978], [2.373, 3.64, 15.344], [8.249, 0.644, 15.155], [6.612, 4.767, 18.072], [4.679, 6.373, 17.572], [2.761, 6.49, 18.518], [1.104, 0.435, 22.096], [8.941, 2.186, 23.197], [10.236, 3.94, 23.566], [10.19, 2.192, 21.612], [6.898, 7.257, 16.117], [7.796, 7.435, 23.621], [1.105, 7.435, 22.094], [8.94, 9.185, 23.196], [2.545, 7.434, 23.62], [10.189, 9.194, 21.61], [10.188, 5.694, 21.61], [8.13, 9.286, 19.753], [3.595, 0.517, 19.28], [9.417, 0.166, 19.526], [2.835, 1.704, 16.014], [2.217, 5.684, 21.807], [2.76, 2.421, 19.198], [6.354, 7.435, 22.096], [1.422, 2.003, 17.674], [6.354, 0.435, 22.095], [3.357, 10.246, 16.24], [7.468, 5.684, 21.81], [10.236, 7.44, 23.566], [6.289, 7.789, 19.898], [3.69, 2.184, 23.198], [4.94, 2.191, 21.613], [4.985, 3.939, 23.568], [4.986, 0.437, 23.568], [4.938, 5.694, 21.612], [9.035, 6.26, 14.846], [2.457, 2.352, 12.11], [9.149, 8.07, 14.834], [5.16, 8.19, 13.295], [1.108, 8.554, 14.95], [5.194, 8.918, 17.632], [4.056, 2.517, 17.514], [8.998, 5.472, 16.555], [4.045, 3.786, 14.309], [8.943, 10.268, 12.712], [0.454, 6.106, 14.761], [10.054, 9.78, 16.622], [8.672, 6.922, 19.229], [6.358, 1.486, 15.035], [1.341, 9.423, 18.732], [6.016, 10.207, 15.583], [4.473, 8.144, 15.128], [4.841, 4.755, 15.65], [5.27, 6.513, 15.658], [4.811, 4.295, 17.579]]}, "structure_after_r2SCAN": {"cell_angstrom": [10.5, 10.5, 29.0], "elements": "O Si O Si O O O Si Si Si Si O O O O O O O Si O O O O O O O O Si Si O O O Si Si Si Si O O O O O Si O Si Si O O Si O O O Si Si Si O O Si O O O O O O O O O O Si Si O O Si O O O Hf Hf O O O O Hf Hf O O Hf O O O Hf Hf O Hf O O O O O O Hf Hf Hf O Hf Hf O O O O O O O O O Hf Hf Hf O O O O Hf Hf O O O Hf O O Hf O Hf Hf O Hf O O O O Hf O O O O Ga O O Ga Pr O O O Ga O O O O Ga Pr O O O Ga Ga", "tags": "00011100100010000111001100100010110000110000111000011111110011111011111012211122112222122111112111222211121111111112222122222211112121212212222211111111111111111111", "positions_angstrom": [[5.39, 8.342, 6.01], [2.246, 3.444, 6.093], [2.34, 6.485, 8.077], [3.562, 8.944, 11.05], [9.143, 5.239, 10.832], [6.663, 9.089, 12.924], [1.194, 2.421, 5.376], [0.856, 8.887, 6.592], [7.814, 4.57, 10.254], [4.861, 2.137, 6.708], [2.404, 6.354, 6.448], [0.125, 1.775, 7.701], [9.778, 9.202, 10.387], [1.341, 10.381, 6.154], [5.27, 7.155, 8.325], [6.27, 3.005, 6.72], [5.158, 4.375, 8.568], [3.229, 3.907, 10.144], [2.024, 1.099, 11.146], [8.031, 5.249, 13.583], [3.773, 2.955, 5.801], [7.704, 4.504, 8.604], [0.621, 8.531, 12.639], [5.63, 6.312, 13.432], [3.962, 6.274, 6.08], [1.108, 8.76, 8.189], [2.537, 8.05, 10.215], [6.443, 4.4, 7.573], [5.823, 9.786, 6.623], [7.312, 9.922, 6.034], [7.457, 10.413, 10.595], [1.628, 7.661, 5.853], [6.666, 5.248, 12.768], [6.424, 2.571, 11.739], [0.986, 2.712, 8.681], [5.941, 8.342, 9.181], [6.418, 5.698, 6.58], [5.719, 9.681, 8.252], [3.216, 0.022, 10.942], [0.688, 0.48, 11.73], [4.353, 1.982, 8.259], [0.433, 1.247, 6.197], [5.031, 0.62, 6.15], [8.786, 10.09, 6.587], [10.305, 9.637, 11.883], [5.087, 8.589, 10.533], [3.583, 8.527, 12.6], [1.553, 7.498, 9.091], [9.752, 8.802, 6.324], [9.444, 0.815, 5.735], [1.853, 4.984, 5.758], [2.606, 3.918, 11.657], [0.167, 5.134, 10.379], [4.716, 9.266, 16.059], [8.006, 8.526, 17.633], [3.499, 4.596, 12.787], [7.442, 10.295, 12.221], [5.247, 2.444, 10.652], [0.121, 3.906, 9.328], [8.699, 10.322, 8.202], [7.541, 8.169, 9.369], [6.693, 5.423, 11.123], [6.058, 3.684, 12.905], [0.423, 6.587, 9.748], [1.693, 1.721, 9.706], [2.088, 3.343, 7.692], [1.202, 4.733, 11.548], [8.423, 9.542, 9.593], [4.46, 3.159, 9.396], [7.72, 3.057, 10.896], [6.724, 1.24, 12.672], [5.295, 6.881, 6.723], [6.814, 2.688, 16.138], [8.102, 0.123, 23.421], [7.774, 8.873, 21.608], [5.099, 9.214, 19.337], [0.83, 4.46, 15.858], [1.324, 6.862, 19.669], [10.543, 0.128, 23.37], [5.245, 8.879, 21.411], [1.128, 5.091, 17.696], [8.049, 9.094, 15.745], [1.412, 3.623, 21.896], [2.851, 3.622, 23.423], [5.292, 7.127, 23.37], [9.248, 5.373, 22.996], [9.847, 3.185, 15.714], [8.102, 3.623, 23.425], [2.525, 1.873, 21.609], [10.388, 1.763, 19.245], [7.115, 6.528, 17.942], [3.647, 4.212, 18.726], [8.272, 3.449, 17.226], [6.884, -0.262, 19.763], [2.852, 0.122, 23.422], [9.3, 3.646, 19.079], [2.211, 7.4, 16.902], [1.521, 0.635, 19.831], [7.774, 1.874, 21.609], [3.996, 5.372, 22.998], [3.997, 8.871, 22.996], [6.662, 3.624, 21.898], [1.234, 0.823, 14.891], [9.995, 1.067, 15.813], [10.382, 5.384, 19.304], [2.524, 8.873, 21.608], [3.584, 7.886, 19.263], [4.52, 1.849, 14.546], [9.161, 1.611, 17.592], [1.322, 3.347, 19.791], [2.42, 3.478, 15.196], [8.202, 0.572, 15.063], [6.702, 4.438, 18.176], [4.953, 6.183, 17.449], [2.979, 6.231, 18.332], [1.411, 0.123, 21.897], [9.248, 1.873, 22.998], [10.543, 3.628, 23.367], [10.497, 1.88, 21.412], [6.992, 7.03, 15.854], [8.103, 7.123, 23.422], [1.412, 7.123, 21.894], [9.247, 8.873, 22.997], [2.852, 7.121, 23.421], [10.496, 8.882, 21.411], [10.495, 5.382, 21.411], [8.462, 8.915, 19.532], [3.838, 0.213, 19.106], [9.826, -0.269, 19.19], [2.855, 1.514, 15.838], [2.524, 5.371, 21.608], [2.977, 2.14, 19.053], [6.661, 7.123, 21.897], [1.522, 1.712, 17.557], [6.661, 0.122, 21.896], [3.307, 10.033, 16.18], [7.774, 5.372, 21.61], [10.543, 7.128, 23.367], [6.567, 7.483, 19.667], [3.997, 1.872, 22.998], [5.247, 1.879, 21.414], [5.292, 3.627, 23.369], [5.293, 0.124, 23.369], [5.245, 5.382, 21.413], [8.798, 6.137, 14.965], [2.444, 2.348, 12.095], [9.096, 7.919, 14.626], [5.195, 8.094, 13.221], [1.004, 8.267, 14.843], [5.37, 8.787, 17.418], [4.147, 2.234, 17.325], [8.757, 5.41, 16.753], [4.114, 3.638, 14.18], [8.98, 10.186, 12.676], [0.26, 5.954, 14.801], [10.099, 9.61, 16.295], [8.971, 6.767, 19.196], [6.35, 1.377, 15.004], [1.74, 9.208, 18.531], [5.958, 10.085, 15.38], [4.499, 7.984, 15.028], [4.901, 4.576, 15.54], [5.283, 6.359, 15.565], [5.01, 3.975, 17.41]]}, "notes_on_the_results": {"known_limit": "Where our DFT code holds a lanthanide's 4f shell in the core, it uses pslibrary's PAW files with an added f projector. That projector was set by agreement with VASP, so a repeat in VASP isn't wholly independent. "}, "run_times": ["melt and quench of 2 cells with the learned potential PET-MAD, 64 runs (164 atoms): 2,189 to 5,315 s each on 4 vCPUs (AMD EPYC, Intel Xeon).", "r²SCAN relaxation in our DFT code, 127 runs (164 atoms): 112 to 1,288 s each on 16 vCPUs (AMD EPYC, Intel Xeon).", "HSE06 single point in our DFT code, 4 runs (164 atoms): 423 to 804 s each on 16 vCPUs (AMD EPYC, Intel Xeon).", "r²SCAN relaxation in our DFT code (164 atoms): 599 s on 16 vCPUs (AMD EPYC)."]}